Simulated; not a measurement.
{"formula": "SnGeS3", "space_group": "P2_1/c", "property": "the band gap in LAK, TASK, mTASK or HLE17, semilocal stand-ins for a hybrid", "method": {"name": "a meta-GGA made for gaps, starting from the crystal as relaxed in r²SCAN+rVV10", "program": "VASP 6.6.1", "settings": {"functional": "mTASK"}, "run_in": "mTASK", "in_general": "Each meta-GGA is self-consistent on the ground state's structure and magnetic order, without spin–orbit coupling. Against measured gaps, our mean signed errors for s–p semiconductors and for insulators over 4.5 eV were: TASK +0.1 and −0.5 eV, mTASK +0.4 and +0.5, LAK −0.2 and −2.4, HLE17 −0.3 and −1.7, and r²SCAN −0.6 and −2.5. All were low for oxides with empty d shells, and TASK averaged −0.7 in oxides and fluorides. VASP gives the levels, and our own scripts find the band edges. Any check in GPAW calls Libxc through a wrapper of our own for LAK and HLE17, and makes some of its PAW files afresh."}, "values": {"band_gap_in_mTASK_in_eV": 2.3, "excess_of_the_least_direct_gap_over_the_band_gap_in_mTASK_in_eV": 0.24}, "structure": {"cell": {"a": 7.312, "b": 10.14, "c": 6.849, "beta": 105.2}, "sites": [["Sn", "4e", 0.1234, 0.0802, 0.2743], ["Ge", "4e", 0.3177, 0.7093, 0.4966], ["S", "4e", 0.0529, 0.6769, 0.9196], ["S", "4e", 0.2225, 0.5054, 0.415], ["S", "4e", 0.4907, 0.2159, 0.6873]], "relaxed_in": "r²SCAN+rVV10", "starting_structure": "a measured one from the Crystallography Open Database"}, "notes_on_the_results": {"notes": ["Band gap in mTASK, by VASP, on the structure that r²SCAN+rVV10 gave: 2.30 eV, indirect, from the zone-boundary point k = (0.5, 0, 0) to Γ. The least direct gap is 2.54 eV, at a point near k = (0.3, 0, 0). Here k is in the reciprocal axes of the conventional cell.", "Band gap in r²SCAN+rVV10 itself, by our DFT code in the ground state: 1.64 eV, indirect, from the zone-boundary point k = (0.5, 0, 0) to Γ."]}, "run_times": {"this_calculation": ["VASP, mTASK ground state and band-edge search (20 atoms, 20 k-points): 33 min on 16 vCPUs (AMD EPYC)."]}}